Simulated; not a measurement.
{"material": "P4₂/mnm TiO₂(100) on Fm-3m NbN(100)", "what": "A dielectric film's permittivity, and the inverse capacitance of its ideal interface, calculated in r²SCAN+rVV10", "check_against_measurements": "The interface capacitance from this method failed its check against measurements, so it is only an ideal, abrupt interface's and shouldn't be taken for a real device's. On six measured capacitors it did worse than guessing, being about 60 m²/F too low for two of amorphous Al₂O₃, for which sapphire stood in, and from 7 too low to 9 too high for the others. The permittivities were far better than guessing, but also missed the bars that were set beforehand: the static one through a few crystals with soft modes, and the electronic one narrowly.", "cell": {"method": "Both lattices are from r²SCAN+rVV10 in VASP, and the electrode is strained to fit the film. This is the pair's smallest fit, whose faces needn't be those that would grow. The learned potential PET-MAD, with D3's dispersion, relaxed 32 placings and chose the endings and how the two lie. r²SCAN+rVV10 in our DFT code then relaxed the stack to 0.01 eV/Å, within any symmetry that it nearly had, and with the electrode's last 3 Å held where that potential left it. The DFT runs have no spin. It wasn't searched for unstable modes, and nothing tests whether the two would react.", "film": {"bulk_lattice_lengths_A": [4.587, 4.587, 2.957], "atoms": 90, "thickness_between_outer_atoms_A": 22.7, "plane_at_the_interface_before_relaxing": "3 O"}, "electrode": {"bulk_lattice_lengths_A": [4.404, 4.404, 4.404], "atoms": 40, "thickness_between_outer_atoms_A": 8.8, "plane_at_the_interface_before_relaxing": "4 Nb and 4 N", "strain_in_the_plane": "+4.2% and +0.7%"}, "shortest_distance_across": "2.10 Å, from the electrode's Nb to the film's O"}, "with_frozen_ions": {"method": "r²SCAN+rVV10, with electrons and then holes drawn in by a charged sheet over the film. The ions are frozen.", "program": "our DFT code", "no_value": "The gate changed the filling of the film's own levels by more than our limit, which is 2% of the added carriers, with both electrons and holes. That says nothing of a real stack's leakage, since this functional's gaps are too narrow and the levels may belong to the film's cut faces."}, "bulk_crystal": {"method": "The dielectric response of the film's bulk crystal in r²SCAN+rVV10, along the film's normal, at 0 K and in a fixed cell", "program": "our DFT code", "known_error": "Against measurements, the electronic value was 5% too high on average (41 crystals). The static one was a median of 5% off (43), but up to 60% too high where a mode is soft, and over three times too high in rutile.", "warnings": ["Some of these results are doubtful; see the notes after them."], "pressure_at_this_lattice_GPa": -1.0, "static_permittivity": 311.0, "electronic_permittivity": 6.61, "notes_on_the_results": {"warnings": ["The static dielectric tensor may be off by 0.2% because a polar mode is soft. Rerun with .accuracy('high') and without any SCF tolerance, then compare the two tensors."]}}, "structure": {"about": "As relaxed above. The first 90 atoms are the film's.", "cell_in_the_plane_A": [[0.0, 4.587], [-8.872, 0.0]], "symbols": "O Ti O O Ti O O Ti O O Ti O O Ti O O Ti O O Ti O O Ti O O Ti O O Ti O O Ti O O Ti O O Ti O O Ti O O Ti O O Ti O O Ti O O Ti O O Ti O O Ti O O Ti O O Ti O O Ti O O Ti O O Ti O O Ti O O Ti O O Ti O O Ti O O Ti O Nb N Nb N Nb N Nb N Nb N Nb N Nb N Nb N Nb N Nb N Nb N Nb N Nb N Nb N Nb N Nb N Nb N Nb N Nb N Nb N", "positions_A": "-5.92 1.70 39.53; -4.44 2.20 38.56; -5.92 3.40 37.77; -4.44 1.01 37.17; -5.92 4.55 36.32; -4.44 3.73 35.43; -5.92 1.44 34.89; -4.44 2.28 34.00; -5.92 3.24 33.11; -4.44 0.94 32.60; -5.92 0.00 31.73; -4.44 3.71 30.81; -5.92 1.42 30.30; -4.44 2.30 29.43; -5.92 3.22 28.51; -4.44 0.93 28.01; -5.91 0.01 27.16; -4.44 3.71 26.21; -5.92 1.41 25.71; -4.44 2.31 24.87; -5.91 3.22 23.91; -4.43 0.92 23.41; -5.93 0.00 22.60; -4.43 3.74 21.57; -5.87 1.47 21.14; -4.45 2.32 20.32; -5.94 3.21 19.23; -4.40 1.02 18.69; -5.88 0.07 18.09; -4.54 3.87 16.90; -2.96 1.70 39.53; -1.48 2.20 38.56; -2.96 3.40 37.77; -1.48 1.01 37.17; -2.96 4.55 36.32; -1.48 3.73 35.43; -2.96 1.44 34.89; -1.48 2.28 34.00; -2.96 3.24 33.11; -1.48 0.94 32.60; -2.96 -0.01 31.72; -1.48 3.71 30.81; -2.96 1.42 30.30; -1.48 2.30 29.43; -2.96 3.22 28.51; -1.48 0.93 28.01; -2.96 0.00 27.15; -1.48 3.71 26.21; -2.96 1.42 25.71; -1.48 2.31 24.87; -2.96 3.21 23.90; -1.49 0.92 23.41; -2.96 0.01 22.60; -1.48 3.74 21.57; -2.96 1.43 21.07; -1.47 2.32 20.32; -2.96 3.24 19.27; -1.52 1.02 18.69; -2.96 4.42 17.96; -1.38 3.87 16.90; 0.00 1.70 39.53; -7.39 2.20 38.56; -8.87 3.40 37.77; -7.39 1.01 37.17; 0.00 4.55 36.32; -7.39 3.73 35.43; -8.87 1.44 34.89; -7.39 2.28 34.00; 0.00 3.24 33.11; -7.39 0.94 32.60; 0.00 0.00 31.73; -7.39 3.71 30.81; 0.00 1.42 30.30; -7.39 2.30 29.44; 0.00 3.22 28.51; -7.39 0.93 28.01; 0.00 0.01 27.16; -7.39 3.71 26.21; 0.00 1.41 25.71; -7.39 2.32 24.88; -0.01 3.22 23.91; -7.39 0.94 23.41; 0.01 0.00 22.60; -7.39 3.74 21.62; -0.04 1.47 21.14; -7.39 2.31 20.29; -8.85 3.21 19.23; -7.39 0.87 19.10; -0.03 0.07 18.09; -7.39 0.34 16.84; -5.18 3.29 6.27; -5.18 1.00 6.00; -5.18 1.01 8.18; -5.18 3.31 8.35; -5.18 3.45 10.59; -5.18 1.11 10.42; -5.20 0.86 12.66; -5.19 3.07 12.67; -5.07 3.44 14.77; -5.18 1.07 14.84; -0.74 3.29 6.27; -0.74 1.00 6.00; -0.74 1.01 8.18; -0.74 3.31 8.35; -0.73 3.45 10.59; -0.74 1.11 10.42; -0.72 0.86 12.66; -0.73 3.07 12.67; -0.85 3.44 14.77; -0.74 1.07 14.84; -7.39 1.00 6.27; -7.39 3.29 6.00; -7.39 3.30 8.18; -7.39 1.01 8.35; -7.39 0.86 10.59; -7.39 3.20 10.43; -7.39 3.45 12.68; -7.39 1.22 12.66; -7.39 0.84 14.79; -7.39 3.26 14.81; -2.96 1.00 6.27; -2.96 3.29 6.00; -2.96 3.30 8.18; -2.96 1.01 8.35; -2.96 0.87 10.56; -2.96 3.22 10.41; -2.96 3.45 12.61; -2.96 1.28 12.61; -2.96 0.89 14.60; -2.96 3.22 14.77"}, "run_times": ["structure search with the learned potential PET-MAD and D3 (130 atoms): 199 s on 16 vCPUs (AMD EPYC).", "r²SCAN+rVV10 relaxation of the stack in our DFT code (130 atoms): 822 s on 16 vCPUs (AMD EPYC).", "r²SCAN+rVV10 gating of the stack with frozen ions in our DFT code, 2 runs (130 atoms): 443 to 452 s each on 16 vCPUs (AMD EPYC).", "r²SCAN+rVV10 dielectric response of the bulk crystal in our DFT code (6 atoms): 30 s on 16 vCPUs (Intel Xeon)."]}